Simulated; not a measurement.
{"formula": "CuBe2GaTe4", "space_group": "I-42m", "property": "Seebeck coefficient against doping and temperature", "of": {"carriers": "holes"}, "method": {"name": "Boltzmann equation at a constant relaxation time, on r²SCAN's bands with spin–orbit coupling and without rVV10", "program": "The DFT code and BoltzTraP2 26.3.1", "known_error": "In our tests on 18 doped crystals with gaps under 1 eV in r²SCAN, it missed 76 measured coefficients by 24 μV/K in the median, and nine in ten by under 100."}, "notes": ["BoltzTraP2 interpolated the bands from 140 k-points that symmetry leaves distinct, and misses further points near the edges by about 1 meV.", "Each mass is that of one parabolic band with as many holes and the same conductivity or Seebeck coefficient. Those are of the holes alone, and count the undoped crystal's own among them.", "The values without an axis are for grains of all orientations side by side.", "While one sign of carrier conducts, the coefficient depends on how the relaxation time changes with energy, and not on its length. The second set of values has scattering in proportion to the density of states, which in doped crystals missed measurements by more, nearly always falling short, and sometimes had the wrong sign.", "Doping only moves the Fermi level in the static crystal's bands, which is crude at 10²¹ per cm³. Phonon drag and polarons are left out, and whether the crystal can be so doped or so heated isn't calculated.", "The remaining notes are on the crystal's structure and ground state.", "r²SCAN+rVV10 puts Cu's and Ag's filled d levels too high, so such a compound's gap is typically 0.6 to 1.1 eV too narrow, and can close.", "With spin–orbit coupling a gap in r²SCAN+rVV10 is usually too narrow, so it needn't be nearer the real one than the gap without."], "caution": "Some of these results are doubtful; see the notes after them.", "values": {"net_doping_per_cm3": [1e+18, 1e+19, 1e+20, 1e+21], "seebeck_coefficient_microvolt_per_K": {"300 K": [364, 195, 98, 35], "600 K": [519, 329, 172, 68], "900 K": [565, 409, 230, 99]}, "seebeck_coefficient_with_scattering_by_density_of_states_microvolt_per_K": {"300 K": [265, 97, 40, 9], "600 K": [394, 207, 81, 18], "900 K": [419, 285, 125, 29]}, "seebeck_coefficient_by_axis_microvolt_per_K": {"a": {"300 K": [359, 191, 98, 35], "600 K": [516, 326, 171, 69], "900 K": [568, 408, 230, 100]}, "c": {"300 K": [378, 206, 99, 35], "600 K": [526, 335, 173, 67], "900 K": [557, 411, 230, 97]}}, "conductivity_over_relaxation_time_1e18_per_ohm_m_s": {"300 K": [0.072, 0.65, 5.3, 43], "600 K": [0.057, 0.56, 5.1, 42], "900 K": [0.054, 0.51, 4.9, 40]}, "conductivity_over_relaxation_time_by_axis_1e18_per_ohm_m_s": {"a": {"300 K": [0.079, 0.69, 5.5, 44], "600 K": [0.061, 0.59, 5.3, 43], "900 K": [0.056, 0.53, 5.0, 42]}, "c": {"300 K": [0.059, 0.55, 4.9, 39], "600 K": [0.051, 0.5, 4.7, 38], "900 K": [0.049, 0.46, 4.5, 36]}}, "undoped_seebeck_coefficient_microvolt_per_K": {"600 K": -44, "900 K": -16}, "undoped_seebeck_coefficient_with_scattering_by_density_of_states_microvolt_per_K": {"600 K": -188, "900 K": -202}, "undoped_seebeck_coefficient_by_axis_microvolt_per_K": {"a": {"600 K": 28, "900 K": 31}, "c": {"600 K": -177, "900 K": -102}}, "undoped_conductivity_over_relaxation_time_1e18_per_ohm_m_s": {"600 K": 0.00051, "900 K": 0.017}, "undoped_conductivity_over_relaxation_time_by_axis_1e18_per_ohm_m_s": {"a": {"600 K": 0.0005, "900 K": 0.017}, "c": {"600 K": 0.00054, "900 K": 0.018}}, "undoped_carriers_of_each_sign_per_cm3": {"600 K": 4100000000000000.0, "900 K": 1.6e+17}, "fermi_level_below_the_valence_band_top_eV": {"300 K": [-0.04, 0.03, 0.15, 0.42], "600 K": [-0.16, -0.03, 0.12, 0.41], "900 K": [-0.31, -0.13, 0.08, 0.39]}, "conductivity_mass_in_electron_masses": {"300 K": [0.39, 0.44, 0.53, 0.66], "600 K": [0.49, 0.5, 0.55, 0.68], "900 K": [0.55, 0.55, 0.58, 0.71]}, "seebeck_mass_in_electron_masses": {"300 K": [0.36, 0.43, 0.76, 1.2], "600 K": [0.61, 0.64, 0.81, 1.2], "900 K": [0.79, 0.8, 0.89, 1.2]}, "highest_power_factor_over_relaxation_time_1e10_W_per_m_K2_s": {"300 K": 5.4, "600 K": 20, "900 K": 39}, "doping_at_that_power_factor_per_cm3": {"300 K": 2e+20, "600 K": 1e+21, "900 K": 1e+21}, "seebeck_coefficient_at_that_power_factor_microvolt_per_K": {"300 K": 76, "600 K": 68, "900 K": 99}, "with_a_coefficient_of_at_least_100_microvolt_per_K": {"highest_power_factor_over_relaxation_time_1e10_W_per_m_K2_s": {"300 K": 5.0, "600 K": 19, "900 K": 39}, "doping_at_that_power_factor_per_cm3": {"300 K": 9e+19, "600 K": 4e+20, "900 K": 1e+21}, "seebeck_coefficient_at_that_power_factor_microvolt_per_K": {"300 K": 101, "600 K": 100, "900 K": 101}}, "gap_of_these_bands_eV": 0.87}, "structure": {"cell": {"a": 5.818, "c": 11.63}, "sites": [["Cu", "2a", 0, 0, 0], ["Be", "4d", 0, 0.5, 0.25], ["Ga", "2b", 0, 0, 0.5], ["Te", "8i", 0.2443, 0.2443, 0.1332]], "relaxed_in": "r²SCAN+rVV10", "starting_structure": "a calculated one, made by putting other elements into a structure from the Materials Project or the Crystallography Open Database and relaxing it with the learned potential PET-OMat"}, "ground_state": {"method": "r²SCAN+rVV10", "program": "dft", "energy_above_hull_meV_per_atom": 18, "magnetic_order": "none"}, "notes_on_the_results": {"notes": ["The undoped crystal's own electrons and holes change the coefficient by 10 μV/K or more up to 10¹⁸ per cm³ at 900 K, and the second set's often at heavier doping and lower temperature too. Those values hang on the gap, and on giving electrons and holes the same relaxation time. r²SCAN usually makes a gap too narrow. HSE06 gives these bands a gap of 1.37 eV.", "The bands have a gap of 0.87 eV, against a gap of 1.08 eV without spin–orbit coupling.", "Within 0.3 eV of their top, the valence bands have maxima at Γ (one valley) and at Γ (one valley, 0.13 eV lower).", "The undoped values hang on the gap, and the coefficient above all on the assumption that electrons and holes have the same relaxation time. At 600 K they hold only for a perfect crystal, since a real one's defects can outnumber so few carriers. At 300 K the gap is too wide for the sums to give them.", "The highest power factor is sought among the dopings of 10¹⁷ to 10²¹ per cm³ that give the coefficient the carriers' own sign, and leave the Fermi level within 0.5 eV of the gap. At 600 and 900 K it is still rising at one of those limits. At 300, 600 and 900 K its coefficient is under 100 μV/K in size, so the carriers' own conduction of heat would leave a poor thermoelectric."]}, "run_times": {"this_property": ["r²SCAN single point, 2 runs (8 atoms): 9 s (75 k-points) and 18 s (200 k-points) on 4 vCPUs (AMD EPYC).", "r²SCAN single point with band energies, 2 runs (8 atoms, 75 k-points): 14 s (bands at 16 k-points) and 19 s (bands at 49 k-points) on 4 vCPUs (AMD EPYC).", "r²SCAN+SOC single point with band energies, 3 runs (8 atoms, 75 k-points): from 16 s (bands at 27 k-points) to 37 s (bands at 93 k-points) on 16 vCPUs (AMD EPYC), summing to 76 s.", "r²SCAN+SOC single point with band energies (8 atoms, 75 k-points, bands at 3 k-points): 26 s on 4 vCPUs (AMD EPYC).", "BoltzTraP2, band interpolation and Boltzmann transport (8 atoms, 12 bands, 140 irreducible k-points): 15 s on 4 vCPUs (AMD EPYC).", "BoltzTraP2, band interpolation and search for valleys (8 atoms, 12 bands, 140 irreducible k-points): 13 s on 4 vCPUs (AMD EPYC).", "Together these used 28 vCPU-minutes."]}}